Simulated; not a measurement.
{"formula": "PdZr2Se6", "space_group": "C2/m", "property": "orbital make-up of the electronic states", "method": {"name": "r²SCAN+rVV10, with Löwdin's projections of the states", "program": "our DFT code", "known_error": "In our tests on 61 crystals, our DFT code and VASP agreed within 0.05 eV on a centre and 1 point on a share nine times in ten, but another choice of orbitals often changes a share by 10 to 60% of itself, and typically moves a centre by 0.1 eV, or by 0.3 for an early metal's d and 0.7 for a metal's p."}, "notes": ["Our DFT code projects the states on free atoms' orbitals, made orthogonal by Löwdin's method, and our own script averages over energy, so counts and shares are approximate.", "A shell's centre is the mean energy of the middle 80% of its filled states, over all its element's atoms, and its marks are the means around their 10% and 90% points. Its count includes its share of the bonds, so a formally empty shell has one too.", "Energies are from the Fermi level, and states are counted down to −12 eV, or −17 for Zr 4d and Se 4p. A shell may have gaps between its marks, so its centre is a mean and needn't be a level. Weight in a distant band can pull a mark far out, and the centre too.", "Densities of states are of both spins, and are converged to about 5%, except beside narrow peaks and in dips. Those at the Fermi level are averaged over about 0.1 eV, so beside a steep edge they take in its tail.", "The rest of the states lies in shells that aren't named, such as most elements' outer s, or in no orbital, as between the atoms. Most metals' empty p shells aren't projected on, so their neighbours' counts and shares take in part of that weight.", "These states are calculated without spin–orbit coupling, which would split Se 4p."], "structure": {"cell": {"a": 13.202, "b": 3.597, "c": 10.381, "beta": 119.81}, "sites": [["Pd", "2a", 0, 0, 0], ["Zr", "4i", 0.3168, 0, 0.7017], ["Se", "4i", 0.0078, 0, 0.2416], ["Se", "4i", 0.2126, 0, 0.1214], ["Se", "4i", 0.3518, 0, 0.4571]], "relaxed_in": "r²SCAN+rVV10", "starting_structure": "a calculated one from the Alexandria database"}, "values": {"filled_shells": {"Pd 4d": {"electrons_per_atom": 8.9, "centre_eV": -2.85, "lower_mark_eV": -4.7, "upper_mark_eV": -1.0}, "Zr 4d": {"electrons_per_atom": 2.8, "centre_eV": null, "lower_mark_eV": null, "upper_mark_eV": -0.8}, "Se 4p": {"electrons_per_atom": 4.3, "centre_eV": -2.54, "lower_mark_eV": -4.7, "upper_mark_eV": -0.7}}, "states_at_the_fermi_level_per_eV_per_atom": 0.37, "mean_states_per_eV_per_atom_in_ranges_from_the_fermi_level": {"−1.5 to 0 eV": 0.87, "−0.3 to 0 eV": 0.37, "0 to 0.3 eV": 0.35, "0 to 1.5 eV": 0.21}, "shares_at_the_fermi_level_percent": {"Se 4p": 73, "Zr 4d": 13, "Pd 4d": 9, "the rest": 4}, "states_at_the_fermi_level_per_eV_per_atom_of_its_element": {"Pd 4d": 0.31, "Zr 4d": 0.23, "Se 4p": 0.41}}, "ground_state": {"method": "r²SCAN+rVV10", "program": "our DFT code", "energy_above_hull_meV_per_atom": 125, "magnetic_order": "none"}, "notes_on_the_results": {"notes": ["Part of Zr 4d lies far down, among the s bands, which pull its lower mark down to −9.3 eV, and can pull its centre too, which comes out at −2.79 eV, so neither is given as a value.", "Within 1.5 eV of the Fermi level the density of states, per eV and atom and averaged over about 0.1 eV, is highest (1.55) at −1.00 eV. It stays above half of that from −1.88 to −0.78 eV, which reaches beyond those 1.5 eV. Unaveraged, it is under 0.002, as in a gap or a very light band, from about +0.89 to +1.14 eV."]}, "run_times": {"this_property": ["Our DFT code, r²SCAN+rVV10 single point with density of states (9 atoms, 11×11×11 k-mesh, 19×19×19 k-mesh for the density of states): 2.1 min on 16 vCPUs (AMD EPYC)."]}}